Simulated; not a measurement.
{"formula": "MoN", "space_group": "P6_3/mmc", "property": "orbital make-up of the electronic states", "method": {"name": "r²SCAN, with Löwdin's projections of the states", "program": "our DFT code", "known_error": "In our tests on 61 crystals, our DFT code and VASP agreed within 0.05 eV on a centre and 1 point on a share nine times in ten, but another choice of orbitals often changes a share by 10 to 60% of itself, and typically moves a centre by 0.1 eV, or by 0.3 for an early metal's d and 0.7 for a metal's p."}, "notes": ["Our DFT code projects the states on free atoms' orbitals, made orthogonal by Löwdin's method, and our own script averages over energy, so counts and shares are approximate.", "A shell's centre is the mean energy of the middle 80% of its filled states, over all its element's atoms, and its marks are the means around their 10% and 90% points. Its count includes its share of the bonds, so a formally empty shell has one too.", "What a shell has below the lowest energy that is counted, as in the 2s bands of N, O and F, is left out, so its count can be short.", "Energies are from the Fermi level, and states are counted down to −12 eV. A shell may have gaps between its marks, so its centre is a mean and needn't be a level. Weight in a distant band can pull a mark far out, and the centre too.", "Densities of states are of both spins, and are converged to about 5%, except beside narrow peaks and in dips. Those at the Fermi level are averaged over about 0.1 eV, so beside a steep edge they take in its tail.", "The rest of the states lies in shells that aren't named, such as most elements' outer s, or in no orbital, as between the atoms. Most metals' empty p shells aren't projected on, so their neighbours' counts and shares take in part of that weight."], "caution": "The crystal's structure or ground state is in some doubt; see the notes after the results.", "structure": {"cell": {"a": 2.846, "c": 11.391}, "sites": [["Mo", "2a", 0, 0, 0], ["Mo", "2b", 0, 0, 0.25], ["N", "4f", "1/3", "2/3", 0.1301]], "relaxed_in": "r²SCAN", "starting_structure": "a calculated one from the Materials Project"}, "values": {"filled_shells": {"Mo 4d": {"electrons_per_atom": 4.5, "centre_eV": -4.37, "lower_mark_eV": -8.2, "upper_mark_eV": -0.9}, "N 2p": {"electrons_per_atom": 4.0, "centre_eV": -6.45, "lower_mark_eV": -8.6, "upper_mark_eV": -3.8}}, "states_at_the_fermi_level_per_eV_per_atom": 0.34, "mean_states_per_eV_per_atom_in_ranges_from_the_fermi_level": {"−1.5 to 0 eV": 0.3, "−0.3 to 0 eV": 0.34, "0 to 0.3 eV": 0.38, "0 to 1.5 eV": 0.62}, "shares_at_the_fermi_level_percent": {"Mo 4d": 84, "N 2p": 12, "the rest": 4}, "states_at_the_fermi_level_per_eV_per_atom_of_its_element": {"Mo 4d": 0.58, "N 2p": 0.085}}, "ground_state": {"method": "r²SCAN", "program": "our DFT code", "energy_above_hull_meV_per_atom": 47, "magnetic_order": "none"}, "notes_on_the_results": {"notes": ["Within 1.5 eV of the Fermi level the density of states, per eV and atom and averaged over about 0.1 eV, is highest (1.00) at the upper end of that range. Within 1.5 eV of the Fermi level it is lowest (0.23) at −1.20 eV.", "The remaining notes are on the crystal's structure and ground state.", "Another structure of this formula, a measured one (COD 1532798) in space group P6_3mc, lies 14 meV per atom below the crystal."]}, "run_times": {"this_property": ["Our DFT code, r²SCAN single point with density of states (8 atoms, 588 k-points, 4,056-point k-mesh for the density of states): 54 s on 4 vCPUs (Intel Xeon)."]}}